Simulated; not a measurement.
{"formula": "LaMgSn", "space_group": "P4/nmm", "property": "electric field gradients and quadrupole couplings", "method": {"name": "r²SCAN", "program": "dft", "known_error": "In our tests on 74 crystals, none a known magnet or with a U, 83 quadrupole couplings lay typically 10% from the measured ones, but small ones can be far off, and in four salts with nearly degenerate d orbitals Fe's Mössbauer splittings were mostly 1.6 to 3 times too large."}, "notes": ["The gradients are for atoms at rest. Vzz is the tensor's principal value of largest size. A coupling is the size of eQVzz/h, for the isotope's tabulated quadrupole moment Q (Stone, IAEA, INDC(NDS)-0833, 2021).", "Spin–orbit coupling is left out, which can move the gradients at and beside Sn. In our tests it moved some heavy elements' by next to nothing, and Bi's in Bi₂Se₃ by over half.", "The gradients are those of the magnetic state, whose order, uneven filling of the orbitals or slight distortion can give a site a gradient or an asymmetry that the structure's symmetry forbids. Where it makes a site's atoms differ, the largest is given. An NQR line leaves out the hyperfine field of that order, which would split it.", "The remaining notes are on the crystal's structure and ground state.", "r²SCAN can give a metal moments that are too large, or that the real one lacks, and can choose the wrong order."], "caution": "Some of these results are doubtful; see the notes after them.", "values": {"sites": {"La": {"Vzz_1e21_V_per_m2": 4.47, "asymmetry": 0.0, "Vzz_axis": "along c (towards a neighbouring Sn)", "isotope": "139La", "quadrupole_coupling_size_MHz": 22.2, "highest_NQR_line_MHz": 4.77}, "Mg": {"Vzz_1e21_V_per_m2": -0.55, "asymmetry": 0.0, "isotope": "25Mg", "quadrupole_coupling_size_MHz": 2.65, "highest_NQR_line_MHz": 0.794}, "Sn": {"Vzz_1e21_V_per_m2": 8.04, "asymmetry": 0.0}}}, "structure": {"origin_choice": 2, "cell": {"a": 4.581, "c": 8.151}, "sites": [["La", "2c", 0.25, 0.25, 0.3506], ["Mg", "2a", 0.75, 0.25, 0], ["Sn", "2c", 0.25, 0.25, 0.7683]], "relaxed_in": "r²SCAN", "starting_structure": "a calculated one from the Alexandria database"}, "ground_state": {"method": "r²SCAN", "program": "dft", "energy_above_hull_meV_per_atom": 16, "magnetic_order": "ferromagnetic"}, "notes_on_the_results": {"notes": ["At Mg and Sn, a coarser mesh of k-points may change the gradient by up to a quarter, or by 0.04 × 10²¹ V/m² where it is small.", "The remaining notes are on the crystal's structure and ground state.", "The crystal lies 16 meV per atom above another structure of this formula, one built by analogy with a form of PrMgSn, in space group I4/mmm."]}, "run_times": {"this_property": ["r²SCAN single point with electric field gradients, 2 runs (6 atoms, spin-polarised): 14 s (1,152 k-points) and 75 s (2,268 k-points) on 16 vCPUs."]}}